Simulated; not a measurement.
{"formula": "La2NiIr3Si4", "space_group": "P-4m2", "property": "magnetic moments under pressure", "method": {"name": "r²SCAN, from cells of slightly less and more volume with the shape and atoms relaxed, at 0 K", "program": "dft", "known_error": "In our tests of r²SCAN on three strongly magnetic metals, the net moment's fall with pressure was within 12% of the measured one in two of them, but three times too small in YFe₂, and in 29 crystals whose d ln m/d ln V was 1 or more, another meta-GGA found no magnetic order in half, and typically differed by a factor of two in the rest."}, "notes": ["The values leave out spin–orbit coupling."], "caution": "Some of these results are doubtful; see the notes after them.", "values": {"log_moment_slope_with_log_volume": 3.0, "hydrostatic_bulk_modulus_GPa": 161}, "structure": {"cell": {"a": 4.192, "c": 9.909}, "sites": [["La", "2g", 0, 0.5, 0.2528], ["Ni", "1a", 0, 0, 0], ["Ir", "1b", 0.5, 0.5, 0], ["Ir", "2g", 0, 0.5, 0.6268], ["Si", "1c", 0.5, 0.5, 0.5], ["Si", "1d", 0, 0, 0.5], ["Si", "2g", 0, 0.5, 0.8748]], "relaxed_in": "r²SCAN", "starting_structure": "a calculated one from the Alexandria database"}, "ground_state": {"method": "r²SCAN", "program": "dft", "energy_above_hull_meV_per_atom": 53, "magnetic_order": "antiferromagnetic", "kind_of_order_is_decided_in_this_method": false}, "notes_on_the_results": {"notes": ["With 2% less and more volume (steps of 0.02 in ln V), and the shape and atoms relaxed, in the same magnetic order, the pressure changes by +3.36 and −3.08 GPa, which is a bulk modulus of 161 GPa. Each 1% of volume changes a by 0.35% and c by 0.29%.", "The integral of the spin density's size, which is 0.08 μB per atom, changes by −6.13% when squeezed and by +5.87% when stretched, so d ln m/d ln V is 3.00.", "Its elastic constants didn't settle whether the structure is mechanically stable, and these results are for it with its symmetry kept.", "The remaining notes are on the crystal's structure and ground state.", "The magnetic order is undecided, since the lowest states are too close to rank with confidence. DFT often gives a metal weak moments that the real one lacks, so this one's may not be real."]}, "run_times": {"this_property": ["r²SCAN relaxation in a fixed cell, 5 runs (20 atoms, 288 k-points, spin-polarised): from 28 s (2 steps) to 3.0 min (4 steps) on 16 vCPUs, summing to 6.9 min."]}}